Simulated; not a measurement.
{"formula": "InSb2Te", "space_group": "C2/m", "property": "plasma frequency and Fermi velocity", "method": {"name": "r²SCAN+rVV10", "program": "The DFT code and BoltzTraP2 26.3.1", "known_error": "In our tests on 28 metals, its plasma frequencies missed the measured ones by 13% in the median and were mostly too high, most of all in the magnets Fe and FeSn, at 1.7 and 2.6 times the measured."}, "notes": ["BoltzTraP2 interpolated the bands from 1404 irreducible k-points. The sums over the Fermi surface are at 300 K, without spin–orbit coupling. The plasma frequency is Drude's, unscreened. All electrons are taken to have one mean free path λ, which isn't calculated. Correlations that make electrons heavier are left out."], "structure": {"cell": {"a": 12.86, "b": 4.335, "c": 4.453, "beta": 107.43}, "sites": [["In", "2a", 0, 0, 0], ["Sb", "4i", 0.2428, 0, 0.2114], ["Te", "2d", 0, 0.5, 0.5]], "relaxed_in": "r²SCAN+rVV10", "starting_structure": "a calculated one from the Alexandria database"}, "values": {"plasma_frequency_eV": 5.34, "rms_fermi_velocity_1e5_m_per_s": 9.54, "resistivity_times_mean_free_path_1e-16_ohm_m2": 18.4, "lowest_plasma_frequency_eV": 3.74, "highest_plasma_frequency_eV": 7.43, "resistivity_times_mean_free_path_along_best_axis_1e-16_ohm_m2": 11.0, "resistivity_times_mean_free_path_along_worst_axis_1e-16_ohm_m2": 29.8}, "ground_state": {"method": "r²SCAN+rVV10", "program": "dft", "energy_above_hull_meV_per_atom": 90, "magnetic_order": "none"}, "notes_on_the_results": {"notes": ["The plasma frequency is 7.43 eV at 7° from the normal to the bc plane, 4.02 along b and 3.74 at 7° from c, with a root mean square of 5.34. On their own k-mesh, these sums have 0.35 states per eV and atom at the Fermi level.", "The resistivity times λ is 11.0 × 10⁻¹⁶ Ω m² at 7° from the normal to the bc plane, 25.8 along b and 29.8 at 7° from c, with a harmonic mean of 18.4."]}, "run_times": {"this_property": ["r²SCAN+rVV10 single point with band energies, 5 runs (4 atoms, 405 k-points): from 8 s (bands at 216 k-points) to 12 s (bands at 1,404 k-points) on 16 vCPUs (AMD EPYC), summing to 49 s.", "BoltzTraP2, band interpolation and Boltzmann transport, 3 runs (4 atoms, 3 bands): from 8 s (216 irreducible k-points) to 13 s (1,404 irreducible k-points) on 4 vCPUs (Intel Xeon), summing to 30 s.", "Together these used 15 vCPU-minutes."]}}